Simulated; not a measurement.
{"formula": "SiAs4Se8", "space_group": "F-43m", "property": "point defect", "of": {"defect": "Nd on As's site"}, "method": {"name": "HSE06 supercell at one k-point, with the atoms held where r²SCAN+rVV10 left them after a search in PBEsol, and corrected for its size, with the 4f electrons of Nd held in the core, as many as Nd³⁺ has", "program": "VASP 6.6.1, with our DFT code for the band gap and the permittivities, and pydefect 0.10.1 for the correction", "known_error": "This sort of defect wasn't checked systematically, but donors' levels deeper than 0.1 eV were 0.3 eV from measured ones on average, and anion vacancies' 0.5 eV; any level at which the 4f shell of Nd gains or loses an electron is missing, and so is any charge that needs one."}, "notes": ["Charges from +2 to −2 were calculated, in a supercell of 52 atoms whose images lie 10.9 Å apart. There, at one mean-value k-point, away from Γ, VASP relaxed 15 defect structures with PBEsol, and then, with r²SCAN+rVV10, the best at each charge that the defect held. A relaxation stops, often at its first step in the second functional, once it is predicted to gain under 4 meV more in the first or 8 meV in the second, and that gain is counted. One that runs out of steps may have up to 50 meV left. The size correction (after Kumagai and Oba) uses a static permittivity of 28.", "VASP then ran HSE06 on one of the defect's structures and on the perfect cell, with the atoms held. Those are the states that were stable in r²SCAN or might become so, and the hybrid hasn't tested any other charge. The valence-band top is the perfect cell's highest level, moved by r²SCAN's step from its k-point to the true top, and the gap of 1.0 eV is HSE06's by our DFT code.", "The 4f electrons of Nd are held in the core, so any band edge, level or trapping that they would bring is left out.", "An electron that might trap itself beside it wasn't sought. Only the nearest neighbours are listed, so longer bonds may be left out."], "caution": "The crystal's structure or ground state is in some doubt; see the notes after the results.", "values": {"host_band_gap_eV": 1.03, "stable_charges": [0], "transition_levels": []}, "structure": {"cell": {"a": 10.911}, "sites": [["Si", "4a", 0, 0, 0], ["As", "16e", 0.3853, 0.3853, 0.3853], ["Se", "16e", 0.1207, 0.1207, 0.1207], ["Se", "16e", 0.6193, 0.6193, 0.6193]], "relaxed_in": "r²SCAN+rVV10", "starting_structure": "a calculated one from the Open Quantum Materials Database"}, "ground_state": {"method": "r²SCAN+rVV10", "program": "our DFT code", "energy_above_hull_meV_per_atom": 49, "magnetic_order": "none"}, "notes_on_the_results": {"notes": ["The defect is neutral at every Fermi level, with no level found in the gap. No positive state was found to be stable in the gap. No negative state was found to be stable in the gap.", "Counting from the valence-band top, the study from r²SCAN+rVV10's energies, in the same gap, has no level in the gap.", "At a charge of 0, it has 6 Se at 2.91 to 2.94 Å, where As had 6 Se at 2.56 to 2.89 Å, and lies 0.3 Å off the site.", "The remaining notes are on the crystal's structure and ground state.", "At its size, the gap in r²SCAN+rVV10 is typically 20 to 40% too narrow, by our tests, and can be under half the real one."]}, "run_times": {"this_property": ["Our DFT code, r²SCAN single point, 2 runs (13 atoms): 17 s (5×5×5 k-mesh) and 18 s (3×3×3 k-mesh) on 4 vCPUs (Intel Xeon Platinum 8259CL).", "Our DFT code, r²SCAN single point with band energies, 2 runs (13 atoms, 4×4×4 k-mesh): 17 s (bands at 21 k-points) and 30 s (bands at 34 k-points) on 4 vCPUs.", "Our DFT code, HSE06 single point (13 atoms, 4×4×4 k-mesh): 64 s on 16 vCPUs (AMD EPYC).", "Our DFT code, r²SCAN single point with band energies (13 atoms, 4×4×4 k-mesh, bands at 4 k-points): 14 s on 4 vCPUs (AMD EPYC).", "Our DFT code, r²SCAN DFPT Γ-point phonons, permittivity and Born charges with their ground state (13 atoms, 4×4×4 k-mesh, 6×6×6 k-mesh for the density and further k-points of its own for the field's response): 80 s on 16 vCPUs (AMD EPYC).", "pydefect, finite-size charge corrections, 15 runs: 2 to 4 s each on 4 vCPUs (AMD EPYC), summing to 37 s.", "Its runs, timed or not, include those on the perfect crystal, and the semilocal search for the defect's structures."]}}